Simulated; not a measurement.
{"formula": "MgZr5Rh6", "space_group": "Immm", "property": "optical response and colour of a metal", "method": {"name": "r²SCAN", "program": "dft", "known_error": "In our tests on 21 metals, its reflectance near 633 nm missed the measured one by 4 percentage points in the median, but by 19 to 28 in copper, TiN and AuAl₂, and in an earlier test by 38 in VN."}, "notes": ["The spectrum is that of independent particles, without local fields or spin–orbit coupling. The free electrons' damping isn't calculated, but taken as 0.1 eV. The transitions between bands are smeared by 0.1 eV, and their lifetimes, which would smooth peaks and dips, are left out.", "A reflectance is a flat surface's at normal incidence, and the colour is that of its mirror reflection in daylight. They and ε are means over polarisations. The film is free-standing and has that mean ε, and the sunlight is AM1.5G. The sphere is far smaller than the wavelength, and a value for a range is a mean over photon energy. The dip is the lowest clear local minimum from 390 to 750 nm, and its place is only rough.", "The lowest plasmon is taken as the first energy at which ε₁ rises through zero with an ε₂ under 2, or under 5 if that zero is sharp. The strongest peak of energy loss can lie far higher. Over 8 eV ε₁ often grazes zero, so the plasmon can be many eV wide, and another zero could have counted. Its energy hasn't been tested against measurement."], "values": {"unscreened_plasma_energy_of_free_electrons_eV": 3.98, "least_unscreened_plasma_energy_over_polarisations_eV": 3.21, "polarisation_of_plasmon_and_onset": "along a", "lowest_plasmon_eV": 12.4, "interband_onset_eV": null, "reflectance_percent": {"450 nm": 40, "550 nm": 40, "633 nm": 44, "650 nm": 46}, "permittivity_at_633_nm": {"ε1": 0.24, "ε2": 12}, "dip_in_reflectance": {"wavelength_nm": 500, "reflectance_percent": 39}, "interband_ε2": {"0.5 eV": 89, "0.75 eV": 41, "1 eV": 23, "1.25 eV": 20, "1.5 eV": 17, "2 eV": 11, "3 eV": 14, "5 eV": 13}, "colour_CIELAB": {"L*": 70, "a*": 3, "b*": 0, "C*": 3}, "sunlight_absorbed_by_an_opaque_piece_percent": 43, "daylight_through_a_10_nm_film_percent": 37, "width_of_hyperbolic_range_eV": 0.0, "absorption_of_a_small_sphere_in_water_um2_per_um3": {"400 to 700 nm": 15, "700 to 1350 nm": 7.1}, "mean_interband_ε2_from_800_to_2500_nm": 32}, "structure": {"cell": {"a": 4.669, "b": 6.326, "c": 14.051}, "sites": [["Mg", "2a", 0, 0, 0], ["Zr", "2d", 0.5, 0, 0.5], ["Zr", "4i", 0, 0, 0.3336], ["Zr", "4j", 0.5, 0, 0.1597], ["Rh", "4h", 0, 0.2422, 0.5], ["Rh", "8l", 0, 0.2537, 0.171]], "relaxed_in": "r²SCAN", "starting_structure": "a guess, made by putting other elements into a known structure and scaling its cell"}, "ground_state": {"method": "r²SCAN", "program": "dft", "energy_above_hull_meV_per_atom": 54, "magnetic_order": "none"}, "notes_on_the_results": {"notes": ["The free electrons' plasma energy is 3.98 eV (4.7 along a, 3.2 along b and 3.9 along c). The plasmon is given for light polarised along a, where the crystal conducts best. That polarisation's ε₁ first rises through zero at 1.93 eV, but with an ε₂ of 9.3 that is too damped to count as a plasmon. The lowest zero that is sharp, or has little loss, is the plasmon at 12.40 eV.", "Up to 8 eV, the mean ε₂ of the transitions between bands has a local peak of 20 at 3.9 eV. For light polarised along a, the ε₂ of the transitions between bands is already over 1 at 0.3 eV, the lowest energy that is looked at, so no onset is given. A clear window, in which it stays under 1 just above the plasmon, is looked for only where the plasmon lies under 5 eV.", "At 633 nm, depending on the polarisation, it reflects 40% along a, 49% along b and 43% along c, a contrast of 9 points.", "Between 0.5 and 5 eV, a small sphere of it in water absorbs with its most prominent peak at 1.91 eV, where its cross-section for each volume is 17 μm² per μm³ and ε is −0.43 + 9.4i for the polarisation that absorbs most. By 5 eV that cross-section has risen further, to 41. The sphere's plasmon needs ε₁ near −3.5 and a small ε₂.", "From 4.06 eV to 4.15 eV, ε₁ is negative for one polarisation and positive for another. But to count as hyperbolic it has to be larger in size than ε₂ in both, and no such range is 0.05 eV wide. Within that stretch it comes nearest at 4.08 eV, where ε is 0.50 + 21i along a, −0.47 + 19i along b and 0.50 + 20i along c."]}, "run_times": {"this_property": ["r²SCAN single point with independent-particle optics (12 atoms, 320 k-points, 160-point k-mesh for the optics, 206 bands, k·p interpolation between the k-points): 5.6 min on 4 vCPUs (Intel Xeon)."]}}